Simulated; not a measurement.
{"subject": "Diffusion of one Co adatom on one layer of pseudomorphic Cu on Ta(110)", "series": ["Adatoms on one layer of pseudomorphic Cu on Ta(110), in which the adatom changes", "Co adatoms on Ta(110), with a pseudomorphic cap beneath them, in which the cap changes"], "substrate": "The cell has Cu₁₆Ta₄₈ and one adatom, in 11.41 × 11.41 Å at 109°, and is 22.5 Å high. It was cut from the bcc crystal (a = 3.294 Å in r²SCAN+rVV10), with close-packed rows along x, and its lowest 32 atoms are held. The added element's arrangement is a chosen model, begun on the sites that continue the metal's own stacking, and wasn't compared with others, such as mixed, clustered or misfitted ones. The clean slab was relaxed in each semilocal method, also from one random shake, which found nothing lower by over 0.02 eV. No other reconstruction was tried, whatever the real face does.", "method": {"r²SCAN+rVV10": "Plane-wave PAW in the DFT code, with a cutoff of 510 eV (the middle of a smooth one), 3 × 3 k-points centred on Γ, Gaussian smearing of 0.15 eV extrapolated to zero, and a dipole correction. Spin is collinear, with a free moment. Each site and saddle is converged to 0.03 eV/Å on DFT's own forces, and each saddle's DFT curvature along its path is negative or nearly zero, unless a doubt says otherwise. Forces had an SCF tolerance of 1e-6 eV an atom, which is looser than the default. Each energy had the default, and the program's search for lower electronic states.", "PBEsol": "Converged in the same way at its own lattice constant (-0.4%), with a cutoff of 420 eV. r²SCAN+rVV10's points didn't give its barriers, so it had a search of its own, from those paths.", "RPBE": "Converged in the same way at its own lattice constant (+1.4%), with a cutoff of 420 eV. r²SCAN+rVV10's points didn't give its barriers, so it had a search of its own, from those paths.", "search": "The learned potential PET-OMat-S v1.0.0, corrected to this case's 202 r²SCAN+rVV10 points, proposed the structures. From 6 unlike places it found 7 sites and traced 32 paths between sites, and 6 exchanges with one surface atom, of which DFT followed the lowest if it came within about 0.6 eV of the hops. Every energy here is DFT's, but which sites a saddle joins, and the stability of each point in other directions, rest on that corrected potential.", "left_out": "The energies have no zero-point or thermal part, and no spin–orbit coupling. The cell is neutral, and the surface has no defects but those named."}, "known_errors": ["No measurement on a strained, capped, alloyed or partly covered metal was compared. Against 87 measured barriers on flat faces, mostly of metals, r²SCAN+rVV10's median error is 26% (0.08 eV), more often too high than too low, which misses our mark of 20%. Between cases that share an adatom or a substrate and differ by over 0.1 eV, it has the right order in 169 of 186 pairs, with a mean error of 47% of the mean difference. The measurements have errors too, and those of different laboratories sometimes differ severalfold. On the 67 that all three have, the median errors are 25% in r²SCAN+rVV10, 26% in PBEsol and 19% in RPBE.", "Against 26 measured adsorption energies of metal atoms, nearly all on metals, r²SCAN+rVV10's median error is 26% (0.53 eV; always guessing the measured median gives 15%), and it binds too strongly in 21. That misses our mark of 10%.", "A harder search from other starts, begun on another potential, was made for 24 random cases of this sort. It changed none of 31 barriers by over 0.03 eV, and 2 more had a value in only one of the searches. Rearranged structures are only met by chance, and it met one over 0.1 eV below the usual search's lowest in 1 of those cases. In one its lowest site was 1.6 eV (20%) higher.", "In 15 random cases on flat metals, two more layers with a finer k-mesh and more vacuum changed barriers by a mean of 0.01 eV (2% of their mean size) and at most 0.03 eV, and adsorption energies by a mean of 0.04 eV (1% or less of their mean size) and at most 0.14 eV. In 1 case the larger cell gave no barrier. In one more the two cells' lowest sites were unlike structures, 2.8 eV apart.", "In 11 random cases on flat metals, a wider cell changed barriers by a mean of 0.01 eV (3% of their mean size) and at most 0.07 eV, and adsorption energies by a mean of 0.04 eV (1% of their mean size) and at most 0.11 eV. In one more the two cells' lowest sites were unlike structures, 1.1 eV apart."], "meanings": "An adsorption energy is from the clean slab and the free atom, and is negative where the atom binds. A barrier for hopping is the highest saddle on the lowest route that was found from the adatom's lowest site to a copy of it, less that site's energy. A structure counts as rearranged, and not as a site, if an atom of the slab has left its place, or if the adatom lies over 2 Å below where it would touch the slab from above (by covalent radii).", "doubts": ["Some of these results are doubtful; see the notes after them."], "energies_eV": {"barrier for hopping, in the easiest direction": {"r²SCAN+rVV10": 0.103, "PBEsol": 0.11, "RPBE": 0.045}, "barrier for hopping, in any other direction": {"r²SCAN+rVV10": 0.502, "PBEsol": 0.519, "RPBE": 0.596}, "adsorption energy": {"r²SCAN+rVV10": -4.585, "PBEsol": -5.672, "RPBE": -3.917}, "adsorption energy in the rearranged structure": {"r²SCAN+rVV10": -4.654}}, "not_found": ["The barrier for exchange with a surface atom isn't given in r²SCAN+rVV10, as r²SCAN+rVV10's lowest route ends halfway, with the two atoms sharing one place, and the rest of the way may be far higher. That route's top lies 0.03 eV above the site.", "The barrier for exchange with a surface atom isn't given in PBEsol, as PBEsol's lowest route ends halfway, with the two atoms sharing one place, and the rest of the way may be far higher. That route's top lies 0.09 eV above the site.", "The barrier for exchange with a surface atom isn't given in RPBE, as RPBE's lowest route ends halfway, with the two atoms sharing one place, and the rest of the way may be far higher. That route's top lies 0.04 eV above the site.", "The energy after an exchange from the adatom's lowest site isn't given in r²SCAN+rVV10, as that exchange was followed only halfway."], "agreement_between_methods": ["The barrier for hopping spans 0.065 eV among these 3 methods, or 76% of their mean size.", "The adsorption energy spans 1.755 eV among these 3 methods, or 37% of their mean size.", "They agree on the sign of each energy that more than one of them gives."], "routes_in_r²SCAN+rVV10": {"barrier for hopping, in the easiest direction": "The route runs along [001]. On the corrected potential the route has 8 moves, of 0.1, 0.9, 0.4, 0.3, 0.1, 0.9, 0.4 and 0.4 Å, and advances by (1.9, 2.7) Å. A move of under 0.3 Å is the surface's own rearrangement, such as a dimer's flip. At its highest saddle it is mostly the surface's atoms that move.", "barrier for hopping, in any other direction": "The route runs across [001]. On the corrected potential the route has 6 moves, of 0.1, 0.9, 0.4, 0.3, 2.0 and 0.1 Å, and advances by (-1.0, 2.7) Å. A move of under 0.3 Å is the surface's own rearrangement, such as a dimer's flip. At its highest saddle it is mostly the surface's atoms that move."}, "sites_and_saddles_in_r²SCAN+rVV10": {"lowest site": {"nearest_neighbours_A": "1 Cu at 2.31, 1 Cu at 2.41, 1 Ta at 2.43, 1 Cu at 2.44, 1 Ta at 2.59, 1 Cu at 2.70, 1 Ta at 2.82", "height_over_the_clean_slab's_outermost_atom_A": 0.01, "most_displaced_atom_of_the_slab": "Cu, by 1.32 Å, with its neighbours 1 Co at 2.31, 1 Cu at 2.37, 1 Cu at 2.48, 1 Ta at 2.54, 1 Ta at 2.77 Å", "adatom's_Bader_charge_e": -0.37, "adatom's_Hirshfeld_moment_muB": 1.58, "cell's_moment_muB": 0.99, "change_in_the_work_function_eV": 0.24, "atoms_around_the_adatom_A": "Co 0.00 0.00 0.00; Cu 1.82 -1.40 0.22; Cu -2.40 -0.23 0.09; Ta -0.91 1.05 -1.99; Cu 0.25 2.43 0.00; Ta 0.17 -1.63 -2.00; Cu -1.12 -2.45 0.03; Ta 1.96 0.89 -1.82; Cu -2.45 2.33 0.01; Ta -2.71 -1.63 -2.03; Cu 2.96 2.47 -0.01; Ta 3.04 -1.75 -1.98; Cu 4.05 -0.33 0.00"}, "saddle of the hop in the easiest direction": {"energy_over_the_lowest_site_eV": 0.103, "nearest_neighbours_A": "1 Cu at 2.29, 1 Cu at 2.38, 1 Ta at 2.44, 1 Cu at 2.48, 1 Ta at 2.50, 1 Cu at 2.84, 1 Ta at 2.84", "height_over_the_clean_slab's_outermost_atom_A": -0.06, "most_displaced_atom_of_the_slab": "Cu, by 1.34 Å, with its neighbours 1 Co at 2.29, 1 Cu at 2.33, 1 Cu at 2.50, 1 Ta at 2.55, 1 Ta at 2.73 Å", "adatom's_Bader_charge_e": -0.44, "adatom's_Hirshfeld_moment_muB": 1.49, "cell's_moment_muB": 0.79, "change_in_the_work_function_eV": 0.24, "adatom's_rough_share_of_the_motion_along_the_path": 0.03, "atoms_around_the_adatom_A": "Co 0.00 0.00 0.00; Cu 1.82 -1.37 0.23; Cu -2.36 0.28 0.16; Ta -0.84 1.17 -1.96; Cu 0.18 2.48 0.07; Ta 0.21 -1.52 -1.97; Cu -0.64 -2.77 0.08; Ta 1.99 1.00 -1.76; Ta -2.60 -1.50 -1.84; Cu 3.02 2.62 0.06; Ta 3.10 -1.63 -1.96; Cu -3.07 2.68 0.08"}, "saddle of the hop in another direction": {"energy_over_the_lowest_site_eV": 0.502, "nearest_neighbours_A": "1 Cu at 2.33, 1 Cu at 2.40, 1 Cu at 2.41, 1 Ta at 2.49, 1 Cu at 2.53, 1 Cu at 2.57", "height_over_the_clean_slab's_outermost_atom_A": 0.63, "most_displaced_atom_of_the_slab": "Cu, by 1.25 Å, with its neighbours 1 Co at 2.33, 1 Cu at 2.36, 1 Cu at 2.46, 1 Cu at 2.51, 1 Cu at 2.53, 1 Ta at 2.64, 1 Ta at 2.66 Å", "adatom's_Bader_charge_e": -0.12, "adatom's_Hirshfeld_moment_muB": 1.84, "cell's_moment_muB": 1.32, "change_in_the_work_function_eV": 0.3, "adatom's_rough_share_of_the_motion_along_the_path": 0.18, "atoms_around_the_adatom_A": "Co 0.00 0.00 0.00; Cu -2.11 -0.88 -0.44; Cu 2.03 -1.12 -0.61; Cu 1.54 1.77 -0.55; Ta 0.03 0.32 -2.47; Cu -1.86 1.63 -0.58; Cu -0.26 -2.51 -0.48; Ta 1.08 -2.38 -2.65; Ta -2.87 0.40 -2.61; Ta 2.91 0.39 -2.57; Ta -1.78 -2.31 -2.66; Ta -0.93 3.04 -2.61"}, "saddle of the exchange, whose barrier isn't given": {"energy_over_the_lowest_site_eV": 0.034, "nearest_neighbours_A": "1 Cu at 2.31, 1 Cu at 2.40, 1 Cu at 2.46, 1 Ta at 2.47, 1 Ta at 2.56, 1 Ta at 2.72", "height_over_the_clean_slab's_outermost_atom_A": -0.02, "most_displaced_atom_of_the_slab": "Cu, by 1.36 Å, with its neighbours 1 Co at 2.31, 1 Cu at 2.38, 1 Cu at 2.39, 1 Ta at 2.51, 1 Ta at 2.99 Å", "adatom's_Bader_charge_e": -0.42, "adatom's_Hirshfeld_moment_muB": 1.63, "cell's_moment_muB": 1.21, "change_in_the_work_function_eV": 0.24, "adatom's_rough_share_of_the_motion_along_the_path": 0.07, "atoms_around_the_adatom_A": "Co 0.00 0.00 0.00; Cu 1.79 -1.42 0.32; Cu -0.68 2.30 0.10; Cu -2.40 -0.55 0.02; Ta -1.30 0.66 -1.99; Ta 1.58 0.52 -1.94; Ta -0.27 -1.99 -1.84; Cu 1.91 2.12 0.06; Cu -0.96 -3.67 0.01; Cu -3.22 2.00 0.04; Ta 0.61 3.26 -1.96; Ta 2.60 -2.13 -1.95; Cu 1.72 -3.80 0.05; Cu 4.10 -0.90 0.05"}, "halfway structure of the exchange": {"energy_over_the_lowest_site_eV": -0.062, "nearest_neighbours_A": "1 Cu at 2.35, 1 Cu at 2.47, 1 Cu at 2.48, 1 Ta at 2.49, 1 Ta at 2.50, 1 Ta at 2.73", "height_over_the_clean_slab's_outermost_atom_A": -0.03, "most_displaced_atom_of_the_slab": "Cu, by 1.51 Å, with its neighbours 1 Co at 2.35, 1 Cu at 2.36, 1 Cu at 2.44, 1 Ta at 2.52, 1 Cu at 2.66, 1 Cu at 2.81, 1 Ta at 3.00 Å", "adatom's_Bader_charge_e": -0.42, "adatom's_Hirshfeld_moment_muB": 1.64, "cell's_moment_muB": 1.02, "change_in_the_work_function_eV": 0.25, "atoms_around_the_adatom_A": "Co 0.00 0.00 0.00; Cu 1.86 -1.38 0.35; Cu -2.47 0.11 0.10; Cu 0.19 2.48 0.05; Ta -1.04 1.16 -1.94; Ta -0.02 -1.51 -1.99; Ta 1.80 1.01 -1.79; Cu -0.24 -2.98 0.06; Ta -2.84 -1.56 -1.91; Ta 2.88 -1.62 -1.94; Cu 2.97 2.46 0.05; Cu 3.87 -0.01 0.06; Cu -3.12 2.60 0.05"}, "other site 1": {"energy_over_the_lowest_site_eV": 0.003, "nearest_neighbours_A": "1 Cu at 2.33, 1 Cu at 2.43, 1 Ta at 2.46, 1 Cu at 2.47, 1 Ta at 2.55, 1 Cu at 2.76, 1 Ta at 2.77", "height_over_the_clean_slab's_outermost_atom_A": 0.01, "most_displaced_atom_of_the_slab": "Cu, by 1.37 Å, with its neighbours 1 Co at 2.33, 1 Cu at 2.38, 1 Cu at 2.44, 1 Ta at 2.52, 1 Ta at 2.90 Å", "adatom's_Bader_charge_e": -0.4, "adatom's_Hirshfeld_moment_muB": 1.62, "cell's_moment_muB": 1.04, "change_in_the_work_function_eV": 0.23, "atoms_around_the_adatom_A": "Co 0.00 0.00 0.00; Cu 1.87 -1.36 0.28; Cu -0.65 2.34 0.09; Ta -1.35 0.57 -1.98; Cu -2.26 -1.01 0.00; Ta 1.55 0.43 -1.98; Cu 1.91 1.99 0.03; Ta -0.25 -2.08 -1.82; Cu -3.16 1.76 0.00; Ta 0.59 3.15 -2.01; Cu -1.22 -3.61 0.00; Ta 2.59 -2.23 -1.96; Cu 1.45 -3.75 0.02"}, "other site 2": {"energy_over_the_lowest_site_eV": 0.012, "nearest_neighbours_A": "1 Cu at 2.34, 2 Cu at 2.42, 1 Ta at 2.45, 1 Ta at 2.68, 1 Ta at 2.69", "height_over_the_clean_slab's_outermost_atom_A": 0.05, "most_displaced_atom_of_the_slab": "Cu, by 1.32 Å, with its neighbours 1 Co at 2.34, 1 Cu at 2.39, 1 Cu at 2.40, 1 Ta at 2.54, 1 Cu at 2.73, 1 Ta at 2.97, 1 Ta at 2.98 Å", "adatom's_Bader_charge_e": -0.37, "adatom's_Hirshfeld_moment_muB": 1.7, "cell's_moment_muB": 1.23, "change_in_the_work_function_eV": 0.25, "atoms_around_the_adatom_A": "Co 0.00 0.00 0.00; Cu 1.90 -1.33 0.26; Cu 0.03 2.42 0.01; Cu -2.26 -0.88 0.01; Ta -1.12 0.77 -2.04; Ta 1.73 0.66 -1.94; Ta -0.06 -1.88 -1.92; Cu -2.41 1.67 0.04; Cu 2.68 1.97 0.02; Cu -1.00 -3.24 0.01; Ta 2.79 -2.00 -2.02; Cu 1.68 -3.71 0.01; Cu 4.08 -0.39 0.02; Ta 0.82 3.44 -2.13; Ta -2.99 -1.95 -2.13"}, "other site 3": {"energy_over_the_lowest_site_eV": 0.017, "nearest_neighbours_A": "1 Cu at 2.29, 1 Ta at 2.38, 1 Cu at 2.39, 1 Cu at 2.45, 1 Ta at 2.68", "height_over_the_clean_slab's_outermost_atom_A": 0.03, "most_displaced_atom_of_the_slab": "Cu, by 1.14 Å, with its neighbours 1 Co at 2.29, 1 Cu at 2.35, 1 Cu at 2.44, 1 Ta at 2.57, 1 Ta at 2.73, 1 Ta at 2.95 Å", "adatom's_Bader_charge_e": -0.35, "adatom's_Hirshfeld_moment_muB": 1.57, "cell's_moment_muB": 1.01, "change_in_the_work_function_eV": 0.28, "atoms_around_the_adatom_A": "Co 0.00 0.00 0.00; Cu -1.85 1.33 0.15; Ta 0.84 -0.92 -2.03; Cu 2.36 0.37 0.08; Cu -0.10 -2.45 -0.01; Ta -0.24 1.75 -2.01; Cu 1.06 2.55 0.03; Ta -2.02 -0.81 -1.87; Cu 2.48 -2.17 0.01; Cu -2.73 -2.51 -0.02; Ta 2.61 1.78 -2.06; Ta -3.08 1.83 -2.05"}, "rearranged structure": {"energy_over_the_lowest_site_eV": -0.069, "nearest_neighbours_A": "1 Cu at 2.34, 1 Cu at 2.45, 1 Cu at 2.47, 1 Ta at 2.50, 1 Ta at 2.53, 1 Ta at 2.65", "height_over_the_clean_slab's_outermost_atom_A": -0.06, "most_displaced_atom_of_the_slab": "Cu, by 1.56 Å, with its neighbours 1 Co at 2.34, 1 Cu at 2.35, 1 Cu at 2.43, 1 Ta at 2.52 Å", "adatom's_Bader_charge_e": -0.44, "adatom's_Hirshfeld_moment_muB": 1.6, "cell's_moment_muB": 1.11, "change_in_the_work_function_eV": 0.29, "atoms_around_the_adatom_A": "Co 0.00 0.00 0.00; Cu 1.85 -1.37 0.45; Cu -2.44 0.18 0.13; Cu -0.55 2.40 0.10; Ta -0.17 -1.57 -1.94; Ta -1.15 1.06 -1.98; Ta 1.66 1.01 -1.80; Cu -0.39 -3.07 0.10; Ta 2.71 -1.66 -1.90; Cu 3.07 2.19 0.06; Ta -3.01 -1.62 -1.82; Cu 3.97 -0.24 0.10; Cu -3.18 2.58 0.10"}}, "in_the_other_searches": {"PBEsol": {"lowest site": {"nearest_neighbours_A": "1 Cu at 2.31, 1 Ta at 2.34, 1 Cu at 2.37, 1 Cu at 2.45, 1 Ta at 2.51", "size_of_the_adatom's_moment_muB": 0.0}, "saddle of the easiest hop": {"nearest_neighbours_A": "1 Cu at 2.26, 1 Ta at 2.35, 2 Cu at 2.39, 2 Ta at 2.60", "size_of_the_adatom's_moment_muB": 0.0}}, "RPBE": {"lowest site": {"nearest_neighbours_A": "1 Cu at 2.36, 1 Ta at 2.37, 1 Cu at 2.41, 1 Cu at 2.51, 1 Ta at 2.56", "size_of_the_adatom's_moment_muB": 0.0}, "saddle of the easiest hop": {"nearest_neighbours_A": "1 Cu at 2.36, 1 Cu at 2.46, 1 Ta at 2.46, 1 Ta at 2.47, 1 Cu at 2.53, 1 Ta at 2.72", "size_of_the_adatom's_moment_muB": 0.54}}}, "clean_surface": {"work_function_eV": {"r²SCAN+rVV10": 3.74, "PBEsol": 3.87, "RPBE": 3.55}, "top_layer's_d_band_centre_from_the_Fermi_level_eV": {"r²SCAN+rVV10": {"Cu": -2.91}}}, "free_atom": {"moment_muB": {"r²SCAN+rVV10": 3.0, "PBEsol": 3.0, "RPBE": 3.0}}, "notes_on_the_results": {"doubts": ["The search in r²SCAN+rVV10 ended with a site or path that DFT hadn't converged and that might change a barrier.", "r²SCAN+rVV10 converged on a lower minimum than the one given, which the search's last paths don't include, so it may have missed a lower site.", "PBEsol converged on a lower saddle than the one given, which the search's last paths don't include, so it may have missed a lower route.", "PBEsol converged on a lower minimum than the one given, which the search's last paths don't include, so it may have missed a lower site.", "The search met a structure in which the atom has gone beneath the surface, or displaced or reacted with its atoms, and which is 0.07 eV lower in r²SCAN+rVV10, 0.10 eV lower in PBEsol and 0.08 eV lower in RPBE. So any barriers are those of a metastable adatom, and the barrier to that structure, which wasn't calculated, may be lower.", "In r²SCAN+rVV10 and PBEsol a path between sites that is lower than the hop leads down into a rearranged structure, on the corrected potential. It wasn't counted as a hop, so the atom may well sink or react before it hops, and no rates are given.", "At the lowest site one of the slab's atoms has moved by 1.3 Å, so the adatom is partly embedded or the surface has buckled under it.", "At the saddle of the exchange an atom far from the adatom has moved by 0.4 Å, so its energy probably depends on the cell's size.", "At the other site 1 an atom far from the adatom has moved by 0.4 Å, so its energy probably depends on the cell's size.", "At the other site 3 an atom far from the adatom has moved by 0.4 Å, so its energy probably depends on the cell's size.", "At the rearranged structure an atom far from the adatom has moved by 0.5 Å, so its energy probably depends on the cell's size.", "The methods give the adatom unlike spins at its lowest site, with 1.6 μB in r²SCAN+rVV10, 0.0 μB in PBEsol and 0.0 μB in RPBE."]}, "run_times": ["r²SCAN+rVV10 relaxation of a bulk metal in the DFT code (1 atoms): 12 s on 8 vCPUs (AMD EPYC).", "r²SCAN+rVV10 relaxation of a clean slab (64 atoms): 1,079 s on 16 vCPUs (AMD EPYC).", "search for sites and paths on the learned potential PET-OMat-S v1.0.0 (65 atoms): 197 s on 8 vCPUs (AMD EPYC).", "r²SCAN+rVV10 single points that steer the search in the DFT code, 27 runs (65 atoms): 445 to 3,356 s each on 16 vCPUs (AMD EPYC, AMD EPYC 9755, Intel Xeon, Intel Xeon 6975P-C).", "search for sites and paths on the learned potential PET-OMat-S v1.0.0, corrected to the DFT points so far, 12 runs (65 atoms): 150 to 1,508 s each on 8 vCPUs (AMD EPYC, Intel Xeon).", "r²SCAN+rVV10 points that settle a minimum, and its search for lower states, in the DFT code, 8 runs (65 atoms): 1,358 to 6,491 s each on 16 vCPUs (AMD EPYC, AMD EPYC 9755, Intel Xeon, Intel Xeon 6975P-C).", "convergence of a site or saddle in the DFT code, with no result as it ran out of memory, 27 runs: 1,348 to 8,817 s each on 16 vCPUs (AMD EPYC, AMD EPYC 9755, Intel Xeon, Intel Xeon 6975P-C).", "r²SCAN+rVV10 points that settle a saddle, and its search for lower states, in the DFT code, 26 runs (65 atoms): 1,143 to 6,928 s each on 32 vCPUs (AMD EPYC, AMD EPYC 9755, Intel Xeon, Intel Xeon 6975P-C).", "search for sites and paths on the learned potential PET-OMat-S v1.0.0, corrected to the DFT points so far, 16 runs (65 atoms): 352 to 2,029 s each on 16 vCPUs (AMD EPYC, Intel Xeon).", "r²SCAN+rVV10 points that settle a saddle, and its search for lower states, in the DFT code, 3 runs (65 atoms): 2,859 to 3,949 s each on 16 vCPUs (AMD EPYC 9755, Intel Xeon).", "r²SCAN+rVV10 points that settle a minimum, and its search for lower states, in the DFT code, 2 runs (65 atoms): 2,744 to 2,987 s each on 32 vCPUs (AMD EPYC 9755, Intel Xeon 6975P-C).", "r²SCAN+rVV10 single point of a clean slab, with the search for lower states, in the DFT code (64 atoms): 1,588 s on 16 vCPUs (Intel Xeon 6975P-C).", "r²SCAN+rVV10 states of a free atom in the DFT code (1 atoms): 152 s on 8 vCPUs (AMD EPYC).", "PBEsol relaxation of a bulk metal in the DFT code (1 atoms): 8 s on 8 vCPUs (AMD EPYC).", "PBEsol relaxation of a clean slab, 2 runs (64 atoms): 36 to 366 s each on 16 vCPUs (AMD EPYC).", "PBEsol single point of a clean slab, with the search for lower states, in the DFT code (64 atoms): 456 s on 16 vCPUs (AMD EPYC).", "PBEsol states of a free atom in the DFT code (1 atoms): 26 s on 8 vCPUs (AMD EPYC).", "PBEsol points that settle a minimum, and its search for lower states, in the DFT code, 8 runs (65 atoms): 822 to 2,662 s each on 16 vCPUs (AMD EPYC 9755, Intel Xeon 6975P-C, Intel Xeon Platinum 8488C).", "PBEsol points that settle a saddle, and its search for lower states, in the DFT code, 18 runs (65 atoms): 961 to 3,497 s each on 16 vCPUs (AMD EPYC 9755, Intel Xeon 6975P-C, Intel Xeon Platinum 8488C).", "PBEsol single points that steer the search in the DFT code, 20 runs (65 atoms): 213 to 1,007 s each on 16 vCPUs (AMD EPYC 9755, Intel Xeon 6975P-C, Intel Xeon Platinum 8488C).", "RPBE relaxation of a bulk metal in the DFT code (1 atoms): 9 s on 8 vCPUs (AMD EPYC).", "RPBE relaxation of a clean slab, 2 runs (64 atoms): 37 to 420 s each on 16 vCPUs (AMD EPYC).", "RPBE single point of a clean slab, with the search for lower states, in the DFT code (64 atoms): 1,485 s on 16 vCPUs (Intel Xeon).", "RPBE states of a free atom in the DFT code (1 atoms): 30 s on 8 vCPUs (AMD EPYC).", "RPBE points that settle a minimum, and its search for lower states, in the DFT code, 5 runs (65 atoms): 931 to 2,376 s each on 16 vCPUs (AMD EPYC 9755, Intel Xeon 6975P-C).", "RPBE points that settle a saddle, and its search for lower states, in the DFT code, 15 runs (65 atoms): 1,128 to 3,752 s each on 16 vCPUs (AMD EPYC 9755, Intel Xeon 6975P-C, Intel Xeon Platinum 8375C, Intel Xeon Platinum 8488C).", "RPBE single points that steer the search in the DFT code, 12 runs (65 atoms): 251 to 836 s each on 16 vCPUs (AMD EPYC 9755, Intel Xeon 6975P-C, Intel Xeon Platinum 8488C)."]}